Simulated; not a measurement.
{"material": "amorphous Co₆₀Al₁₉B₁₄Si₇", "nominal_atomic_percent": {"Al": 19.0, "B": 14.0, "Co": 60.0, "Si": 7.0}, "how_its_cells_were_made": "The learned potential PET-OMat-S 1.0 cooled 4 melts of about 100 atoms (starting temperature 2500 to 2800 K) at 69 to 77 K/ps, with its pressure corrected to DFT's, to 45% of their starting temperature, and then to 300 K in a few ps. VASP, in r²SCAN at one k-point, with collinear spin from a ferromagnetic start, then relaxed each glass's atoms and volume at 0 K. So fast a quench leaves more disorder than a real glass has, and the composition may really crystallise or unmix.", "cell": "Number 3 of 4. One cell's values scatter about the glass's.", "atoms_in_the_cell": {"Al": 19, "B": 14, "Co": 59, "Si": 7}, "structure": {"method": "A learned potential's quench, relaxed in r²SCAN by VASP.", "cubic_cell_side_angstrom": 10.15, "positions_angstrom": {"Al": [[3.76, 4.33, 2.15], [3.5, 9.27, 3.55], [1.03, 2.7, 2.0], [6.97, 1.08, 1.49], [9.48, 1.67, 5.14], [6.87, 4.04, 7.52], [3.35, 9.93, 7.26], [1.91, 2.76, 4.56], [1.47, 0.32, 5.67], [3.81, 1.53, 2.49], [9.91, 6.06, 7.49], [5.34, 2.52, 5.91], [5.66, 5.08, 9.66], [4.62, 0.49, 10.11], [5.68, 0.32, 3.91], [9.1, 6.64, 0.09], [2.02, 4.39, 7.64], [4.71, 2.72, 8.66], [0.52, 7.29, 5.12]], "B": [[2.47, 2.54, 8.79], [8.44, 5.12, 3.07], [0.75, 7.59, 8.81], [0.5, 9.37, 9.13], [10.15, 5.6, 3.49], [5.04, 9.14, 8.47], [5.48, 4.65, 5.18], [1.72, 4.64, 1.06], [3.99, 7.88, 1.97], [7.56, 0.46, 7.97], [5.96, 4.38, 1.84], [0.88, 6.26, 1.69], [7.13, 3.53, 0.53], [2.38, 6.15, 4.92]], "Co": [[1.38, 0.87, 8.43], [3.16, 4.2, 9.87], [5.57, 7.87, 3.83], [6.73, 9.72, 9.59], [2.78, 9.42, 1.25], [1.59, 0.67, 3.2], [7.51, 6.3, 8.12], [6.72, 7.42, 9.89], [7.5, 5.45, 1.26], [2.81, 6.47, 1.15], [3.73, 6.45, 3.51], [9.82, 4.68, 1.51], [2.49, 8.61, 9.07], [6.58, 6.27, 6.02], [7.0, 2.1, 9.25], [4.56, 4.83, 7.33], [7.65, 3.35, 2.48], [1.74, 4.95, 3.13], [0.95, 4.89, 5.5], [6.79, 8.6, 7.49], [8.61, 4.4, 9.35], [4.81, 7.32, 7.75], [5.24, 6.34, 1.59], [8.44, 9.09, 0.96], [3.68, 1.01, 4.98], [9.71, 3.61, 3.87], [7.44, 1.71, 4.12], [7.56, 1.95, 6.65], [9.68, 9.42, 4.67], [9.1, 4.0, 6.59], [1.11, 5.76, 9.6], [3.48, 4.43, 5.14], [3.11, 2.27, 6.88], [5.19, 8.94, 5.81], [8.73, 7.93, 6.43], [5.52, 9.22, 1.79], [7.72, 9.45, 3.21], [2.81, 8.2, 5.45], [8.99, 0.52, 9.46], [2.65, 1.74, 0.41], [4.49, 8.1, 10.11], [6.44, 5.52, 3.57], [0.76, 8.07, 0.66], [9.3, 7.19, 2.68], [8.98, 2.43, 0.63], [8.79, 5.75, 4.94], [0.8, 3.26, 9.67], [8.91, 8.43, 8.71], [0.89, 8.67, 7.14], [7.36, 3.84, 5.02], [5.21, 2.82, 0.92], [9.25, 1.26, 2.66], [5.39, 3.12, 3.58], [0.74, 2.55, 6.83], [5.55, 0.67, 7.57], [1.71, 7.75, 2.98], [0.69, 0.53, 0.68], [9.43, 0.24, 7.09], [2.22, 6.63, 7.11]], "Si": [[7.1, 7.54, 2.06], [7.72, 7.63, 4.51], [9.16, 2.4, 8.28], [3.35, 6.28, 9.07], [4.38, 6.55, 5.67], [0.05, 9.33, 2.47], [7.53, 10.0, 5.72]]}}, "density": {"method": "The volume that VASP's r²SCAN gave after the learned potential's quench.", "known_error": "Against 31 measured amorphous metals it was 3% high on average, and its root-mean-square error in a change was 9%.", "g_per_cm3": 6.89}}